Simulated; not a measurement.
{"formula": "CuGa5Te8", "space_group": "P-42m", "property": "Bader charges", "method": {"name": "r²SCAN+rVV10, with Bader's analysis of the density", "program": "our DFT code", "known_error": "In our tests on over 100 crystals, our DFT code's and VASP's mean charges of an element differed by 0.01 e in the median, and by about 0.3 e at most, in perchlorates, where our DFT code's match a calculation with all the electrons."}, "notes": ["A Bader charge is not an oxidation state: in a salt it's usually smaller, and in an alloy it also counts how the atoms share the space.", "Our own script averages the atoms' charges, and gives any maximum of the density on a bond between two like atoms of a non-metal or metalloid to those atoms.", "The values leave out spin–orbit coupling.", "The remaining notes are on the crystal's structure and ground state.", "r²SCAN+rVV10 puts Cu's and Ag's filled d levels too high, so such a compound's gap is typically 0.6 to 1.1 eV too narrow, and can close.", "With spin–orbit coupling a gap in r²SCAN+rVV10 is usually too narrow, so it needn't be nearer the real one than the gap without."], "caution": "The crystal's structure or ground state is in some doubt; see the notes after the results.", "values": {"mean_charges_e": {"Cu": 0.19, "Ga": 0.67, "Te": -0.44}, "mean_basin_volumes_Å3": {"Cu": 16.9, "Ga": 18.3, "Te": 38.5}}, "structure": {"cell": {"a": 5.9, "c": 11.951}, "sites": [["Cu", "1a", 0, 0, 0], ["Ga", "1b", 0.5, 0.5, 0.5], ["Ga", "4m", 0, 0.5, 0.2437], ["Te", "4n", 0.2311, 0.2311, 0.3838], ["Te", "4n", 0.261, 0.261, 0.8867]], "relaxed_in": "r²SCAN+rVV10", "starting_structure": "a calculated one from the Materials Project"}, "ground_state": {"method": "r²SCAN+rVV10", "program": "our DFT code", "energy_above_hull_meV_per_atom": 7, "magnetic_order": "none"}, "notes_on_the_results": {"notes": ["The remaining notes are on the crystal's structure and ground state.", "The crystal lies 7 meV per atom above another structure of this formula, one built by analogy with a form of CuIn₅Te₈, in space group C2."]}, "run_times": {"this_property": ["Our DFT code, r²SCAN+rVV10 single point with Bader charges (14 atoms, 100 k-points): 71 s on 4 vCPUs (AMD EPYC)."]}}